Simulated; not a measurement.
{"formula": "K(NH3)2S", "space_group": "C2/c", "property": "optical response and colour of a metal", "method": {"name": "r²SCAN+rVV10", "program": "dft", "known_error": "In our tests on 21 metals, its reflectance near 633 nm missed the measured one by 4 percentage points in the median, but by 19 to 28 in copper, TiN and AuAl₂, and in an earlier test by 38 in VN."}, "notes": ["The spectrum is that of independent particles, without local fields or spin–orbit coupling. The free electrons' damping isn't calculated, but taken as 0.1 eV. The transitions between bands are smeared by 0.1 eV, and their lifetimes, which would smooth peaks and dips, are left out.", "A reflectance is a flat surface's at normal incidence, and the colour is that of its mirror reflection in daylight. They and ε are means over polarisations. The film is free-standing and has that mean ε, and the sunlight is AM1.5G. The sphere is far smaller than the wavelength, and a value for a range is a mean over photon energy. The dip is the lowest clear local minimum from 390 to 750 nm, and its place is only rough.", "The lowest plasmon is taken as the first energy at which ε₁ rises through zero with an ε₂ under 2, or under 5 if that zero is sharp. The strongest peak of energy loss can lie far higher."], "caution": "Some of these results are doubtful; see the notes after them.", "structure": {"cell": {"a": 6.12, "b": 18.551, "c": 4.947, "beta": 126.36}, "sites": [["K", "4e", 0, 0.0798, 0.25], ["N", "8f", 0.2124, 0.3215, 0.1791], ["H", "8f", 0.0565, 0.2862, 0.0908], ["H", "8f", 0.123, 0.3706, 0.0761], ["H", "8f", 0.2028, 0.1916, 0.9392], ["S", "4e", 0, 0.5153, 0.25]], "relaxed_in": "r²SCAN+rVV10", "starting_structure": "a calculated one from the Alexandria database"}, "values": {"unscreened_plasma_energy_of_free_electrons_eV": 2.71, "least_unscreened_plasma_energy_over_polarisations_eV": 0.02, "polarisation_of_plasmon_and_onset": "in the direction in which the crystal conducts best", "lowest_plasmon_eV": 2.3, "interband_onset_eV": 2.7, "width_of_clear_window_above_plasmon_eV": 0.4, "reflectance_percent": {"450 nm": 9, "550 nm": 23, "633 nm": 34, "650 nm": 34}, "permittivity_at_633_nm": {"ε1": 1.4, "ε2": 0.1}, "dip_in_reflectance": {"wavelength_nm": 500, "reflectance_percent": 5}, "interband_ε2": {"0.5 eV": 0.01, "0.75 eV": 0.0, "1 eV": 0.0, "1.25 eV": 0.0, "1.5 eV": 0.0, "2 eV": 0.0, "3 eV": 0.72, "5 eV": 0.9}, "colour_CIELAB": {"L*": 53, "a*": 20, "b*": 33, "C*": 39}, "sunlight_absorbed_by_an_opaque_piece_percent": 72, "daylight_through_a_10_nm_film_percent": 99, "width_of_hyperbolic_range_eV": 1.95, "absorption_of_a_small_sphere_in_water_um2_per_um3": {"400 to 700 nm": 11, "700 to 1350 nm": 13}, "mean_interband_ε2_from_800_to_2500_nm": 0.0}, "ground_state": {"method": "r²SCAN+rVV10", "program": "dft", "energy_above_hull_meV_per_atom": 53, "magnetic_order": "none"}, "notes_on_the_results": {"notes": ["The free electrons' plasma energy is 2.71 eV (4.7 along c, 0.0 along b and 0.0 perpendicular to the bc plane). The plasmon is given for light polarised in the direction in which the crystal conducts best. With the transitions between bands, the lowest plasmon lies at 2.30 eV, where that polarisation's ε₁ rises through zero and ε₂, with the free electrons' part, is 0.21.", "Up to 8 eV, the mean ε₂ of the transitions between bands has local peaks of 3.1 at 4.0 eV, 2.4 at 6.5 eV and 2.6 at 7.4 eV. For light polarised in the direction in which the crystal conducts best, the ε₂ of the transitions between bands first reaches 1 at 2.70 eV. It stays under 1 from the plasmon up to 2.70 eV, which is a clear window of 0.40 eV.", "At 633 nm, by axis, ε is −2.0 + 0.30i along c, 3.0 + 0.00i perpendicular to the bc plane and 3.1 + 0.00i along b. Depending on the polarisation, the reflectance runs from 7 to 87%, a contrast of 80 points.", "Between 0.5 and 5 eV, a small sphere of it in water absorbs with its most prominent peak at 1.77 eV, where its cross-section for each volume is 160 μm² per μm³ and ε is −3.5 + 0.40i for the polarisation that absorbs most. The sphere's plasmon needs ε₁ near −3.5 and a small ε₂.", "From 0.3 eV, the lowest energy that is looked at, to 2.25 eV the crystal is hyperbolic: ε₁ is negative for one polarisation and positive for another, and in both larger in size than ε₂. The loss matters least at 1.42 eV, where ε is −7.8 + 0.76i along c and 2.9 + 0.00i perpendicular to the bc plane. Its upper end is set by the negative ε₁, and just beyond it ε is −0.22 + 0.22i along c. The next widest such range is from 4.25 to 4.62 eV.", "Local fields would change ε most for light polarised perpendicular to its layers. Its free electrons move almost only along one direction. Such a metal often opens a gap by a Peierls distortion, which needs a larger cell or less symmetry than the relaxation allows.", "The remaining notes are on the crystal's structure and ground state.", "The ground state's bands, in r²SCAN+rVV10, touch or overlap only slightly, and that functional can close a real gap."]}, "run_times": {"this_property": ["r²SCAN+rVV10 single point with independent-particle optics (20 atoms, 252 k-points, 106 bands, k·p interpolation between the k-points): 25 s on 16 vCPUs (AMD EPYC)."]}}